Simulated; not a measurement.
{"formula": "Ba2La4Ti5O18", "space_group": "R3m", "property": "electric field gradients and quadrupole couplings", "method": {"name": "r²SCAN", "program": "dft", "known_error": "In our tests on 74 crystals, 83 quadrupole couplings of various elements lay typically 10% from the measured ones, and within 25% four times in five, though small ones can be far off."}, "notes": ["The gradients are for atoms at rest. Vzz is the tensor's principal value of largest size. A coupling is the size of eQVzz/h, for the isotope's tabulated quadrupole moment Q (Stone, IAEA, INDC(NDS)-0833, 2021). A site's number counts its element's sites in the structure's order.", "The remaining notes are on the crystal's structure and ground state.", "The gap in r²SCAN is typically 20 to 30% too narrow, by our tests."], "structure": {"cell": {"a": 5.572, "c": 40.297}, "sites": [["Ba", "3a", 0, 0, 0], ["Ba", "3a", 0, 0, 0.4492], ["La", "3a", 0, 0, 0.1752], ["La", "3a", 0, 0, 0.2725], ["La", "3a", 0, 0, 0.7225], ["La", "3a", 0, 0, 0.8988], ["Ti", "3a", 0, 0, 0.087], ["Ti", "3a", 0, 0, 0.3617], ["Ti", "3a", 0, 0, 0.5371], ["Ti", "3a", 0, 0, 0.6347], ["Ti", "3a", 0, 0, 0.8111], ["O", "9b", 0.1602, 0.8398, 0.2241], ["O", "9b", 0.166, 0.834, 0.0597], ["O", "9b", 0.1664, 0.8336, 0.7821], ["O", "9b", 0.167, 0.833, 0.6134], ["O", "9b", 0.1682, 0.8318, 0.3379], ["O", "9b", 0.1703, 0.8297, 0.5055]], "relaxed_in": "r²SCAN", "starting_structure": "a calculated one from the Materials Project"}, "values": {"sites": {"Ba1": {"Vzz_1e21_V_per_m2": -1.75, "asymmetry": 0.0, "isotope": "137Ba", "quadrupole_coupling_size_MHz": 10.0, "highest_NQR_line_MHz": 5.01}, "Ba2": {"Vzz_1e21_V_per_m2": 0.59, "asymmetry": 0.0, "isotope": "137Ba", "quadrupole_coupling_size_MHz": 3.38, "highest_NQR_line_MHz": 1.69}, "La1": {"Vzz_1e21_V_per_m2": -6.63, "asymmetry": 0.0, "Vzz_axis": "along c", "isotope": "139La", "quadrupole_coupling_size_MHz": 33.0, "highest_NQR_line_MHz": 7.07}, "La2": {"Vzz_1e21_V_per_m2": -0.95, "asymmetry": 0.0, "Vzz_axis": "along c", "isotope": "139La", "quadrupole_coupling_size_MHz": 4.75, "highest_NQR_line_MHz": 1.02}, "La3": {"Vzz_1e21_V_per_m2": -3.04, "asymmetry": 0.0, "Vzz_axis": "along c", "isotope": "139La", "quadrupole_coupling_size_MHz": 15.1, "highest_NQR_line_MHz": 3.24}, "La4": {"Vzz_1e21_V_per_m2": -7.38, "asymmetry": 0.0, "Vzz_axis": "along c", "isotope": "139La", "quadrupole_coupling_size_MHz": 36.8, "highest_NQR_line_MHz": 7.88}, "Ti1": {"Vzz_1e21_V_per_m2": 0.23, "asymmetry": 0.0, "isotope": "49Ti", "quadrupole_coupling_size_MHz": 1.39, "highest_NQR_line_MHz": 0.297}, "Ti2": {"Vzz_1e21_V_per_m2": 1.57, "asymmetry": 0.0, "isotope": "49Ti", "quadrupole_coupling_size_MHz": 9.41, "highest_NQR_line_MHz": 2.02}, "Ti3": {"Vzz_1e21_V_per_m2": 4.11, "asymmetry": 0.0, "isotope": "49Ti", "quadrupole_coupling_size_MHz": 24.6, "highest_NQR_line_MHz": 5.26}, "Ti4": {"Vzz_1e21_V_per_m2": 1.86, "asymmetry": 0.0, "isotope": "49Ti", "quadrupole_coupling_size_MHz": 11.1, "highest_NQR_line_MHz": 2.38}, "Ti5": {"Vzz_1e21_V_per_m2": -0.28, "asymmetry": 0.0, "isotope": "49Ti", "quadrupole_coupling_size_MHz": 1.69, "highest_NQR_line_MHz": 0.362}, "O1": {"Vzz_1e21_V_per_m2": -2.17, "asymmetry": 0.46, "isotope": "17O", "quadrupole_coupling_size_MHz": 1.34, "highest_NQR_line_MHz": 0.389}, "O2": {"Vzz_1e21_V_per_m2": -2.78, "asymmetry": 0.01, "isotope": "17O", "quadrupole_coupling_size_MHz": 1.72, "highest_NQR_line_MHz": 0.515}, "O3": {"Vzz_1e21_V_per_m2": -2.43, "asymmetry": 0.12, "isotope": "17O", "quadrupole_coupling_size_MHz": 1.51, "highest_NQR_line_MHz": 0.451}, "O4": {"Vzz_1e21_V_per_m2": -3.73, "asymmetry": 0.55, "isotope": "17O", "quadrupole_coupling_size_MHz": 2.31, "highest_NQR_line_MHz": 0.658}, "O5": {"Vzz_1e21_V_per_m2": -2.46, "asymmetry": 0.31, "isotope": "17O", "quadrupole_coupling_size_MHz": 1.52, "highest_NQR_line_MHz": 0.448}, "O6": {"Vzz_1e21_V_per_m2": -1.46, "asymmetry": 0.5, "isotope": "17O", "quadrupole_coupling_size_MHz": 0.902, "highest_NQR_line_MHz": 0.259}}}, "ground_state": {"method": "r²SCAN", "program": "dft", "energy_above_hull_meV_per_atom": 54, "magnetic_order": "none"}, "run_times": {"this_property": ["r²SCAN single point with electric field gradients (29 atoms, 121 k-points): 16 s on 16 vCPUs (AMD EPYC)."]}}